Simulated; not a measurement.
{"formula": "SiC", "space_group": "P3m1", "property": "spin–orbit splittings at the band edges", "method": {"name": "r²SCAN with spin–orbit coupling", "program": "our DFT code", "known_error": "In our tests on 11 semiconductors with no atom heavier than tellurium, r²SCAN's split-off energies were typically 5% under the measured ones (in Carrier and Wei, arXiv:cond-mat/0403409), while its gaps are usually too narrow, and its spin splittings have had only one test against measurement (Sakano et al., arXiv:1205.3005)."}, "notes": ["The bands, and so the gap, were made self-consistent with spin–orbit coupling, with no atom moved.", "The remaining notes are on the crystal's structure and ground state.", "The gap in r²SCAN is typically 20 to 30% too narrow, by our tests."], "caution": "The crystal's structure or ground state is in some doubt; see the notes after the results.", "values": {"r²SCAN_gap_without_the_coupling_eV": 2.36, "r²SCAN_gap_with_the_coupling_eV": 2.36, "valence_top_at": "Γ", "conduction_bottom_at": "M", "valence_spin_splitting_meV": 0, "valence_spin_splitting_coefficient_α_eV_Å": "under 0.05", "conduction_spin_splitting_meV": 0, "conduction_spin_splitting_coefficient_α_eV_Å": "under 0.05"}, "measured": ["Measured on SiC (2H, P63mc): band gap 3.33 eV (indirect, exciton gap).", "Measured on SiC (2H, P63mc): band gap 3.3 eV (indirect).", "Measured on SiC (phase not stated): band gap 3.0 eV (indirect)."], "structure": {"cell": {"a": 3.078, "c": 45.335}, "sites": [["Si", "1a", 0, 0, 0], ["Si", "1a", 0, 0, 0.1111], ["Si", "1a", 0, 0, 0.2223], ["Si", "1a", 0, 0, 0.3334], ["Si", "1a", 0, 0, 0.4445], ["Si", "1a", 0, 0, 0.5556], ["Si", "1a", 0, 0, 0.6668], ["Si", "1a", 0, 0, 0.7779], ["Si", "1b", "1/3", "2/3", 0.0556], ["Si", "1b", "1/3", "2/3", 0.2778], ["Si", "1b", "1/3", "2/3", 0.5001], ["Si", "1b", "1/3", "2/3", 0.7224], ["Si", "1b", "1/3", "2/3", 0.889], ["Si", "1c", "2/3", "1/3", 0.1667], ["Si", "1c", "2/3", "1/3", 0.389], ["Si", "1c", "2/3", "1/3", 0.6112], ["Si", "1c", "2/3", "1/3", 0.8334], ["Si", "1c", "2/3", "1/3", 0.9445], ["C", "1a", 0, 0, 0.0417], ["C", "1a", 0, 0, 0.1528], ["C", "1a", 0, 0, 0.2639], ["C", "1a", 0, 0, 0.375], ["C", "1a", 0, 0, 0.4862], ["C", "1a", 0, 0, 0.5973], ["C", "1a", 0, 0, 0.7084], ["C", "1a", 0, 0, 0.8196], ["C", "1b", "1/3", "2/3", 0.0974], ["C", "1b", "1/3", "2/3", 0.3196], ["C", "1b", "1/3", "2/3", 0.5419], ["C", "1b", "1/3", "2/3", 0.7641], ["C", "1b", "1/3", "2/3", 0.9308], ["C", "1c", "2/3", "1/3", 0.2085], ["C", "1c", "2/3", "1/3", 0.4308], ["C", "1c", "2/3", "1/3", 0.653], ["C", "1c", "2/3", "1/3", 0.8751], ["C", "1c", "2/3", "1/3", 0.9862]], "relaxed_in": "r²SCAN", "starting_structure": "a calculated one from the Materials Project"}, "ground_state": {"method": "r²SCAN", "program": "our DFT code", "energy_above_hull_meV_per_atom": 0, "magnetic_order": "none"}, "notes_on_the_results": {"notes": ["Without the coupling, neither edge is a threefold level that lies clear of the other bands, so no split-off energy is given.", "Spins at the valence edge: the band's two branches lie within 1 meV of each other. Near Γ they have no splitting that is linear in k, or one with a coefficient under 0.05 eV Å.", "Spins at the conduction edge: the band's two branches lie within 1 meV of each other. Near M they have no splitting that is linear in k, or one with a coefficient under 0.05 eV Å.", "The remaining notes are on the crystal's structure and ground state.", "Another structure of this formula is level with the crystal within the error of its estimate. The estimate rests on a stored DFT result in VASP's r²SCAN, shifted by a fit to the scale of our DFT code's r²SCAN. Only the shift depends on a structure that a learned potential relaxed."]}, "run_times": {"this_property": ["Our DFT code, r²SCAN+SOC single point with band energies (36 atoms, 64 k-points, with a search for the band edges over many further k-points): 55 s on 16 vCPUs (AMD EPYC)."]}}